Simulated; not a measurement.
{"formula": "Ir2CrAl", "space_group": "I4/mmm", "property": "magnetic ground state among collinear orders", "method": {"name": "r²SCAN", "program": "dft", "known_error": "On metals of V to Ni other than oxides and halides in our tests, it told rightly whether a magnet has a net moment or is an antiferromagnet in 82 of 96, made strong magnets' net moments 14% too large on average, and gave moments to 13 of 22 that have no magnetic order. Its competing phases and elements may have used any of our builds. Put on one zero, their energies agreed within 0.13 meV per atom in nine of ten, but about one magnetic run in fifty ended in another state."}, "notes": ["The moments are spins alone, and a site's is that within a sphere whose radius is about 0.4 of its atom's shortest bond.", "The values with spin–orbit coupling rest on a further run, with no atom moved and the spins started along c. All the others leave it out.", "r²SCAN puts the magnetic metals Cr, Fe and Co too low in energy beside many of their compounds, so one that has been made can seem unstable, most of all where that element is among its competing phases.", "Plain r²SCAN's moments in the antiferromagnetic metals that we tested were about right where the measured ones are large, but 1 to 2 μB too high where those are about 2 μB or less. Plain r²SCAN also gives moments, small or large, to many metals that have no magnetic order."], "caution": "Some of these results are doubtful; see the notes after them.", "structure": {"cell": {"a": 4.05, "c": 6.653}, "sites": [["Ir", "4d", 0, 0.5, 0.25], ["Cr", "2a", 0, 0, 0], ["Al", "2b", 0, 0, 0.5]], "relaxed_in": "r²SCAN", "starting_structure": "a calculated one from the Alexandria database"}, "values": {"magnetic_order": "antiferromagnetic", "kind_of_order_is_decided_in_this_method": true, "net_moment_μB_per_formula_unit": 0.0, "site_moments_μB": {"Cr": [2.47, -2.47]}, "with_spin_orbit": {"sizes_of_spin_moments_μB": {"Cr": 2.48}}, "without_it_on_the_same_k_points": {"sizes_of_spin_moments_μB": {"Cr": 2.48}}, "list_of_orders": [{"order": "spins opposed in half of the Cr–Cr pairs at 4.05 Å, half at 4.39 Å and none at 6.66 Å", "energy_meV_per_magnetic_atom": -36}, {"order": "the ground state's order (spins opposed in half of the Cr–Cr pairs at 4.05 Å, half at 4.39 Å and all at 6.66 Å)", "energy_meV_per_magnetic_atom": -36}, {"order": "spins opposed in all of the Cr–Cr pairs at 4.05 Å, half at 4.39 Å and all at 6.66 Å", "energy_meV_per_magnetic_atom": -34}, {"order": "spins opposed in none of the Cr–Cr pairs at 4.05 Å, half at 4.39 Å and all at 6.66 Å", "energy_meV_per_magnetic_atom": -32}, {"order": "parallel spins", "energy_meV_per_magnetic_atom": 0}]}, "ground_state": {"method": "r²SCAN", "program": "dft", "energy_above_hull_meV_per_atom": 23}, "notes_on_the_results": {"notes": ["By their coarse meshes of k-points, the list's energies can be several meV off.", "Spins are opposed in half of the Cr–Cr pairs at 4.05 Å and in half at 4.39 Å. The spins form alternating (101) layers, 3.5 Å apart.", "This is the lowest state found from eight collinear starts. The list's distances and energies, per Cr, are from rougher runs with fewer k-points, on the structure relaxed from parallel spins. With the two compared states relaxed and with the full k-points, this state lies 36 meV per Cr below parallel spins. The order that is lowest in the list ends 3.8 meV per Cr above this one. The list leaves out further states, from −12.9 up."]}}